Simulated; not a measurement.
{"formula": "Li5CrF8", "space_group": "Cmmm", "property": "magnetic ground state among collinear orders", "method": {"name": "r²SCAN+U (U = 1 eV on Cr)", "program": "dft", "known_error": "On oxides and halides with a U in our tests, it told rightly whether a magnet has a net moment or is an antiferromagnet in 158 of 184, missed measured ordered moments by 0.3 μB on average, and gave an order to 10 of 11 that really have none. Its competing phases and elements may have used any of our builds. Put on one zero, their energies agreed within 0.13 meV per atom in nine of ten, but about one magnetic run in fifty ended in another state."}, "notes": ["The moments are spins alone, and a site's is that within a sphere whose radius is about 0.4 of its atom's shortest bond.", "In our tests on five chlorides and bromides, the gap in r²SCAN with a U was up to 1.5 eV too narrow. We have tested no fluoride, whose gap may be several eV too narrow."], "caution": "Some of these results are doubtful; see the notes after them.", "values": {"magnetic_order": "ferromagnetic", "kind_of_order_is_decided_in_this_method": false, "net_moment_μB_per_formula_unit": 3.0, "magnetisation_T": 0.26, "site_moments_μB": {"Cr": 2.39}, "list_of_orders": [{"order": "spins opposed in all of the Cr–Cr pairs at 4.99 Å and all at 5.85 Å", "energy_meV_per_magnetic_atom": -0.1}, {"order": "spins opposed in half of the Cr–Cr pairs at 4.99 Å and all at 5.85 Å", "energy_meV_per_magnetic_atom": -0.1}, {"order": "spins opposed in all of the Cr–Cr pairs at 4.99 Å and none at 5.85 Å", "energy_meV_per_magnetic_atom": 0.0}, {"order": "spins opposed in half of the Cr–Cr pairs at 4.99 Å and none at 5.85 Å", "energy_meV_per_magnetic_atom": 0.0}, {"order": "parallel spins", "energy_meV_per_magnetic_atom": 0}]}, "structure": {"cell": {"a": 5.707, "b": 8.192, "c": 5.849}, "sites": [["Li", "2a", 0, 0, 0], ["Li", "8m", 0.25, 0.25, 0.2253], ["Cr", "2d", 0, 0, 0.5], ["F", "4i", 0, 0.2342, 0], ["F", "4j", 0, 0.2329, 0.5], ["F", "8o", 0.2258, 0, 0.2608]], "relaxed_in": "r²SCAN+U (U = 1 eV on Cr)", "starting_structure": "a calculated one from the Open Quantum Materials Database"}, "ground_state": {"method": "r²SCAN+U", "program": "dft", "energy_above_hull_meV_per_atom": 41}, "notes_on_the_results": {"notes": ["By their coarse meshes of k-points, the list's energies can be several meV off.", "The lowest orders that were compared lie within 1 meV per magnetic atom of each other, so in this method the crystal would order only below about 10 K, if at all, unless other pairs of spins couple more strongly.", "The magnetic order is undecided, since the lowest states are too close to rank with confidence. One of them has opposed spins and no net moment, and the values are for another.", "No state is clearly lower than this one, of those found from seven collinear starts. The list's distances and energies, per Cr, are from rougher runs with fewer k-points, on the structure relaxed from parallel spins. With the full k-points, and relaxed only where that promised a gain, the best other state lies 0.1 meV per Cr lower. That is so slight that parallel spins are shown by convention. The gap depends on the order: in r²SCAN+U and on the same k-points, another state, with opposed spins and no net moment, has a gap that is 0.07 eV wider. The list leaves out further states, from 0.0 up."]}}